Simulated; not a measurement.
{"formula": "Ti3IrAl2N", "space_group": "Fd-3m", "property": "Mössbauer parameters", "of": {"nucleus": "193Ir"}, "method": {"name": "r²SCAN", "program": "dft", "known_error": "These runs use's own PAW data, which differ from the ground state's."}, "notes": ["Spin–orbit coupling is left out, which can move the gradients at and beside Ir. In our tests it moved some heavy elements' by next to nothing, and Bi's in Bi₂Se₃ by over half."], "values": {"sites": {"Ir": {"isomer_shift_mm_per_s": 1.23, "quadrupole_splitting_mm_per_s": 1.16, "Vzz_1e21_V_per_m2": 7.53, "asymmetry": 0, "Vzz_axis": "along ⟨111⟩"}}}, "structure": {"origin_choice": 2, "cell": {"a": 11.477}, "sites": [["Ti", "48f", 0.4405, 0.125, 0.125], ["Ir", "16c", 0, 0, 0], ["Al", "32e", 0.2098, 0.2098, 0.2098], ["N", "16d", 0.5, 0.5, 0.5]], "relaxed_in": "r²SCAN", "starting_structure": "a guess, made by putting other elements into another crystal's structure, and relaxing or resizing it with learned potentials"}, "ground_state": {"method": "r²SCAN", "program": "dft", "energy_above_hull_meV_per_atom": 0, "magnetic_order": "none"}, "notes_on_the_results": {"notes": ["The parameters are for atoms at rest. Velocities are for the γ ray of 73 keV. The splitting has the sign of eQVzz, for the ground level's tabulated quadrupole moment Q of +751 mb (Stone, IAEA, INDC(NDS)-0833, 2021).", "At Ir, a coarser mesh of k-points changes the quadrupole splitting by 0.10 mm/s.", "By Löwdin's projections in the DFT code, Ir's d orbitals hold 8.15 electrons, and dxy + dx²−y² − (dxz + dyz)/2 − dz² is −0.13, with z along the axis of Vzz. These counts move charge from anions to cations, so they compare only between sites with like neighbours, and to about 0.03 electron. A positive imbalance makes Vzz more positive, but uneven p orbitals, which aren't counted, often outweigh it.", "The isomer shift is against Ir metal, from the density at the nucleus by a straight line that is fitted to the measured shifts of 7 sites. So few sites make the known error itself unsure, and five of them are complex ions, which we calculated in salts of our own choice."]}, "run_times": {"this_property": ["r²SCAN single point with electric field gradients (28 atoms, 7×7×7 k-mesh): 21 s on 4 vCPUs (Intel Xeon).", "r²SCAN single point with electric field gradients on a coarser k-mesh as a check (28 atoms, 5×5×5 k-mesh): 11 s on 4 vCPUs (Intel Xeon).", "r²SCAN single point (28 atoms, 6×6×6 k-mesh): 24 s on 4 vCPUs (AMD EPYC).", "Together these used 3.7 vCPU-minutes."]}}